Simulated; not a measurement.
{"formula": "Sr3GeO5", "space_group": "P-43m", "property": "band gap under pressure", "method": {"name": "r²SCAN, from cells of slightly less and more volume with the shape and atoms relaxed, at 0 K", "program": "dft", "known_error": "In our tests of r²SCAN on nine mostly stiff crystals without moments, the gap's dE/d ln V was on average 1.0 eV from the measured one and its dE/dP 7 meV per GPa, though a soft crystal's error per GPa can be many times that."}, "notes": ["The remaining notes are on the crystal's structure and ground state.", "The gap in r²SCAN is typically 20 to 30% too narrow, by our tests."], "caution": "The crystal's structure or ground state is in some doubt; see the notes after the results.", "structure": {"cell": {"a": 5.303}, "sites": [["Sr", "3c", 0, 0.5, 0.5], ["Ge", "1a", 0, 0, 0], ["O", "1b", 0.5, 0.5, 0.5], ["O", "4e", 0.1909, 0.1909, 0.1909]], "relaxed_in": "r²SCAN", "starting_structure": "a calculated one from the Open Quantum Materials Database"}, "values": {"gap_slope_with_pressure_meV_per_GPa": 24.7, "gap_slope_with_log_volume_eV": -2.23, "least_direct_gap_slope_with_log_volume_eV": -2.23, "hydrostatic_bulk_modulus_GPa": 90.4}, "ground_state": {"method": "r²SCAN", "program": "dft", "energy_above_hull_meV_per_atom": 74, "band_gap_eV": 2.88, "magnetic_order": "none"}, "notes_on_the_results": {"notes": ["With 2% less and more volume (steps of 0.02 in ln V), and the shape and atoms relaxed, the pressure changes by +1.89 and −1.73 GPa, which is a bulk modulus of 90.4 GPa.", "The r²SCAN gap changes by +45 meV when squeezed and by −45 meV when stretched, so dE/d ln V is −2.23 eV and dE/dP is 24.7 meV per GPa.", "The gap stays direct, so the least direct gap has nearly the same slope.", "The remaining notes are on the crystal's structure and ground state.", "Another structure of this formula, one from the Materials Project in space group P4/ncc, lies 68 meV per atom below the crystal."]}, "run_times": {"this_property": ["r²SCAN relaxation in a fixed cell, 3 runs (9 atoms, 256 k-points): from 10 s (1 step) to 15 s (3 steps) on 4 vCPUs (AMD EPYC), summing to 39 s.", "r²SCAN single point with band energies, 3 runs (9 atoms, 54 k-points, bands at 14 k-points): 6 to 7 s each on 4 vCPUs (AMD EPYC), summing to 20 s.", "Together these used 3.9 vCPU-minutes."]}}